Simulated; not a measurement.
{"formula": "Sc2S3", "space_group": "Fddd", "property": "Raman spectrum", "method": {"name": "harmonic modes at Γ, from force constants, Born charges and Raman tensors by perturbation theory in r²SCAN, with Placzek's formula for a powder's areas at 532 nm and 300 K, off resonance", "program": "The DFT code, with our own scripts for the modes, their symmetries and their areas", "known_error": "In our tests on 40 insulators, half of 110 measured Raman lines were met within 1.4%, and nine in ten within 7%; the line of largest area was the one that is measured strongest in 8 of 10 crystals (whose spectra we took from memory), and no efficiency was set against a measured one."}, "notes": ["Strongest means of largest area. Widths aren't calculated, and a narrow line may stand taller.", "Only a few kinds of bond are examined in naming a mode's motion, so it may also stretch others.", "The remaining notes are on the crystal's structure and ground state.", "The gap in r²SCAN is typically 20 to 30% too narrow, by our tests."], "caution": "Some of these results are doubtful; see the notes after them.", "structure": {"origin_choice": 2, "cell": {"a": 7.414, "b": 10.418, "c": 22.121}, "sites": [["Sc", "16g", 0.125, 0.125, 0.0414], ["Sc", "16g", 0.125, 0.125, 0.3775], ["S", "16e", 0.3654, 0.125, 0.125], ["S", "32h", 0.1166, 0.3702, 0.2056]], "relaxed_in": "r²SCAN", "starting_structure": "a calculated one from the Materials Project"}, "values": {"lines_allowed_by_symmetry": 30, "strongest_line_cm-1": 269, "strongest_line_percent_of_area": 33, "strongest_line_efficiency_1e-9_per_cm_per_sr": 860, "total_efficiency_1e-9_per_cm_per_sr": 2600, "lines": [{"frequency_cm-1": 80, "symmetry": "B2g", "area_percent_of_strongest": 4, "kinetic_energy_and_motion": "Sc 63%, S 37%"}, {"frequency_cm-1": 105, "symmetry": "B3g", "area_percent_of_strongest": 2, "kinetic_energy_and_motion": "Sc 59%, S 41%"}, {"frequency_cm-1": 123, "symmetry": "B3g", "area_percent_of_strongest": 4, "kinetic_energy_and_motion": "Sc 73%, S 27%"}, {"frequency_cm-1": 141, "symmetry": "B1g", "area_percent_of_strongest": "<1", "kinetic_energy_and_motion": "Sc 58%, S 42%"}, {"frequency_cm-1": 152, "symmetry": "B2g", "area_percent_of_strongest": "<1", "kinetic_energy_and_motion": "Sc 76%, S 24%"}, {"frequency_cm-1": 157, "symmetry": "B1g", "area_percent_of_strongest": "<1", "kinetic_energy_and_motion": "Sc 53%, S 47%"}, {"frequency_cm-1": 158, "symmetry": "Ag", "area_percent_of_strongest": 5, "kinetic_energy_and_motion": "Sc 78%, S 22%"}, {"frequency_cm-1": 166, "symmetry": "B2g", "area_percent_of_strongest": "<1", "kinetic_energy_and_motion": "Sc 71%, S 29%"}, {"frequency_cm-1": 182, "symmetry": "B3g", "area_percent_of_strongest": 1, "kinetic_energy_and_motion": "S 58%, Sc 42%"}, {"frequency_cm-1": 194, "symmetry": "B2g", "area_percent_of_strongest": 14, "kinetic_energy_and_motion": "S 68%, Sc 32%"}, {"frequency_cm-1": 198, "symmetry": "Ag", "area_percent_of_strongest": 16, "kinetic_energy_and_motion": "S 55%, Sc 45%"}, {"frequency_cm-1": 204, "symmetry": "B3g", "area_percent_of_strongest": 2, "kinetic_energy_and_motion": "Sc 60%, S 40%"}, {"frequency_cm-1": 225, "symmetry": "B3g", "area_percent_of_strongest": 2, "kinetic_energy_and_motion": "S 71%, Sc 29%; stretches Sc–S"}, {"frequency_cm-1": 230, "symmetry": "B1g", "area_percent_of_strongest": 7, "kinetic_energy_and_motion": "S 82%, Sc 18%"}, {"frequency_cm-1": 235, "symmetry": "B2g", "area_percent_of_strongest": "<1", "kinetic_energy_and_motion": "S 81%, Sc 19%"}, {"frequency_cm-1": 244, "symmetry": "Ag", "area_percent_of_strongest": 17, "kinetic_energy_and_motion": "S 76%, Sc 24%"}, {"frequency_cm-1": 247, "symmetry": "B2g", "area_percent_of_strongest": "<1", "kinetic_energy_and_motion": "S 61%, Sc 39%; stretches Sc–S"}, {"frequency_cm-1": 250, "symmetry": "B1g", "area_percent_of_strongest": 1, "kinetic_energy_and_motion": "S 86%; stretches Sc–S"}, {"frequency_cm-1": 260, "symmetry": "B1g", "area_percent_of_strongest": "<1", "kinetic_energy_and_motion": "S 95%"}, {"frequency_cm-1": 266, "symmetry": "B3g", "area_percent_of_strongest": 11, "kinetic_energy_and_motion": "S 90%; stretches Sc–S"}, {"frequency_cm-1": 269, "symmetry": "Ag", "area_percent_of_strongest": 100, "kinetic_energy_and_motion": "S 79%, Sc 21%"}, {"frequency_cm-1": 283, "symmetry": "B2g", "area_percent_of_strongest": "<1", "kinetic_energy_and_motion": "S 87%; stretches Sc–S"}, {"frequency_cm-1": 287, "symmetry": "B2g", "area_percent_of_strongest": "<1", "kinetic_energy_and_motion": "S 92%; stretches Sc–S"}, {"frequency_cm-1": 293, "symmetry": "Ag", "area_percent_of_strongest": 87, "kinetic_energy_and_motion": "S 69%, Sc 31%; stretches Sc–S"}, {"frequency_cm-1": 295, "symmetry": "B3g", "area_percent_of_strongest": 5, "kinetic_energy_and_motion": "Sc 56%, S 44%; stretches Sc–S"}, {"frequency_cm-1": 320, "symmetry": "B3g", "area_percent_of_strongest": "<1", "kinetic_energy_and_motion": "Sc 71%, S 29%; stretches Sc–S"}, {"frequency_cm-1": 324, "symmetry": "Ag", "area_percent_of_strongest": 10, "kinetic_energy_and_motion": "S 99%; stretches Sc–S"}, {"frequency_cm-1": 328, "symmetry": "B1g", "area_percent_of_strongest": 3, "kinetic_energy_and_motion": "S 96%; stretches Sc–S"}, {"frequency_cm-1": 347, "symmetry": "B2g", "area_percent_of_strongest": 13, "kinetic_energy_and_motion": "Sc 79%, S 21%; stretches Sc–S"}, {"frequency_cm-1": 376, "symmetry": "B1g", "area_percent_of_strongest": "<1", "kinetic_energy_and_motion": "S 51%, Sc 49%; stretches Sc–S"}], "optical_modes_by_where_symmetry_allows_them": {"Raman": "6Ag + 7B1g + 9B2g + 8B3g", "infrared": "6B1u + 8B2u + 7B3u", "neither Raman nor infrared": "6Au"}, "mean_electronic_permittivity": 7.08}, "ground_state": {"method": "r²SCAN", "program": "dft", "energy_above_hull_meV_per_atom": 0, "magnetic_order": "none"}, "notes_on_the_results": {"notes": ["The line at 293 cm⁻¹ is 87% as strong as the strongest, so a small error could make them change places.", "In the vibration at 269 cm⁻¹, with the largest move of an atom taken as 0.1 Å, the first-order changes of length include −0.04 to +0.12 Å for Sc–S (2.56 to 2.61 Å long, and changing most at 2.57).", "With a least direct gap of only 1.41 eV in r²SCAN, the Raman strengths are rough, and in our test a gap of 1.2 eV gave ZnO the wrong strongest line. They grow fast as a gap narrows, so any error in the gap shows in them, and a laser of 2.33 eV that is near the real gap, or above it, gives other strengths, by resonance.", "A separate calculation of its harmonic spectrum, by frozen waves, found no imaginary mode at its own wavevectors."]}, "run_times": {"this_property": ["r²SCAN DFPT Γ-point phonons, permittivity and Born charges with their ground state (20 atoms, 48 k-points, further k-points of its own for the field's response): 70 s on 16 vCPUs (AMD EPYC).", "r²SCAN DFPT Raman tensors and χ⁽²⁾ with their ground state (20 atoms, 4×4×4 k-mesh, 6×6×6 k-mesh for the density and further k-points of its own for the field's response): 6.2 min on 16 vCPUs (AMD EPYC).", "Together these used 2.0 vCPU-hours."]}}